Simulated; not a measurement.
{"formula": "Sr2AlSbTe5", "space_group": "Cmc2_1", "property": "refractive index and optical absorption", "method": {"name": "r²SCAN+rVV10 by independent particles, moved to HSE06's gap, without excitons, local fields, phonons or spin–orbit coupling", "program": "dft", "known_error": "In our tests on 54 crystals with direct gaps over 1.2 eV, it missed the refractive index measured below the gap by 3% on average, while Abbe numbers were about a quarter too high, and absorption near the edge was often only half the measured."}, "notes": ["If p, d or f levels of Sb and Te form a band edge, spin–orbit coupling mixes them, which can brighten a weak or forbidden transition, though not one that parity forbids, and can shrink the spread between polarisations.", "The onsets share the error of HSE06's gap. In our tests on 150 semiconductors to which it gave 1 to 4 eV, HSE06 missed the measured gap by 0.3 eV on average, and was up to about 1 eV too narrow in ionic ones.", "The remaining notes are on the crystal's structure and ground state.", "The gap in r²SCAN+rVV10 is typically 20 to 30% too narrow, by our tests."], "caution": "Some of these results are doubtful; see the notes after them.", "values": {"refractive_index_at_long_wavelengths": 3.2, "electronic_permittivity": 10.2, "refractive_index_at_589_nm": 4.52, "refractive_index_at_589_nm_by_polarisation": {"along a": 5.27, "along b": 3.93, "along c": 4.24}, "birefringence_at_long_wavelengths": 0.187, "birefringence_at_589_nm": 1.335, "abbe_number": null, "onset_of_direct_absorption_at_1_per_μm_eV": 1.92, "onset_above_band_gap_eV": 0.44, "onset_of_direct_absorption_at_10_per_μm_eV": 2.14, "direct_absorption_at_589_nm_per_μm": 7.1, "efficiency_of_an_ideal_solar_cell_0.5_μm_thick_by_direct_absorption_percent": 18.1}, "structure": {"cell": {"a": 4.372, "b": 19.714, "c": 13.8}, "sites": [["Sr", "4a", 0, 0.1125, 0], ["Sr", "4a", 0, 0.1264, 0.3609], ["Al", "4a", 0, 0.4395, 0.2542], ["Sb", "4a", 0, 0.2086, 0.656], ["Te", "4a", 0, 0.0403, 0.646], ["Te", "4a", 0, 0.2843, 0.0069], ["Te", "4a", 0, 0.3129, 0.3184], ["Te", "4a", 0, 0.3545, 0.6786], ["Te", "4a", 0, 0.4952, 0.9157]], "relaxed_in": "r²SCAN+rVV10", "starting_structure": "a calculated one from the Alexandria database"}, "ground_state": {"method": "r²SCAN+rVV10", "program": "dft", "energy_above_hull_meV_per_atom": 20, "magnetic_order": "none"}, "notes_on_the_results": {"notes": ["Every transition is moved up by 0.26 eV, which makes the least direct gap 1.83 eV, as in HSE06. The band gap in HSE06 is 1.48 eV, and without phonons nothing is absorbed between the two.", "The transition across r²SCAN+rVV10's least direct gap, at Γ, is weak: its Kane energy 2|p|²/m is 0.60 eV, as a mean over polarisations (0.00 along a, 1.8 along b and 0.00 along c). The first transition at that point whose mean Kane energy is 1 eV or more lies 0.18 eV higher.", "Some polarisation reaches 1 per μm at 1.87 eV, and at 2.02 eV all of them do, a spread of 0.15 eV. By axis, it is first reached at 2.02 eV along a, 1.87 eV along b and 1.92 eV along c.", "Up to 9 eV, the mean ε₂, smoothed by 0.1 eV, has a peak of 14 at 2.9 eV.", "Light of 589 nm lies above the direct gap, so the index there is the real part of a complex one, which we haven't tested and which can change fast with the wavelength. The mean index doesn't rise from 656 nm to 486, where it is 4.02 and 3.83, so it has no Abbe number.", "Sunlight (AM1.5G) offers 29.9 mA/cm² above the band gap of 1.48 eV, of which a film 500 nm thick on a mirror, with no reflection at its front, absorbs 16.9 by direct transitions. With only the radiative loss of a perfect absorber with that gap, a film's efficiency would be 18.1%. With so indirect a gap a real film also absorbs with a phonon's help, as silicon does, and could be far more efficient.", "Spin–orbit coupling, which is left out, narrows the least direct gap by 0.19 eV, and may move the onsets by as much. The absorption at 589 nm could then be much stronger."]}, "run_times": {"this_property": ["HSE06 single point with band energies (18 atoms, 24 k-points, bands at 5 k-points): 49 s on 32 vCPUs (AMD EPYC).", "r²SCAN+rVV10 single point with independent-particle optics (18 atoms, 40 k-points, 20-point k-mesh for the optics, 241 bands, k·p interpolation between the k-points): 2.9 min on 4 vCPUs (AMD EPYC).", "r²SCAN+rVV10 single point with independent-particle optics (18 atoms, 40 k-points, 1 k-point for the optics, 56 empty bands): 93 s on 4 vCPUs (AMD EPYC).", "Together these used 44 vCPU-minutes."]}}